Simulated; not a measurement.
{"formula": "Ag5InSn2", "space_group": "I4/mmm", "property": "relaxed structure and formation energy", "method": {"name": "r²SCAN", "program": "dft", "known_error": "On alloys and other crystals with few anions or none in our tests, it missed measured formation enthalpies by 0.05 eV per atom and volumes by 1.5% on average. Its competing phases and elements may have used any of our builds. Put on one zero, their energies agreed within 0.13 meV per atom in nine of ten, but about one magnetic run in fifty ended in another state."}, "notes": ["A learned potential took the relaxation's first steps, and DFT finished it. No distortion of lower symmetry was looked for, except any that an order of spins or orbitals brings, so the crystal may be unstable against one.", "The values with spin–orbit coupling rest on a further run, with no atom moved. All the others leave it out.", "The hull is built from a list of measured and predicted phases of these elements, in the same method. Most of those were relaxed by a learned potential and then loosely by DFT, which in a few left the potential's cell as it was.", "In our tests the cohesive energies of 22 transition metals missed by 0.4 eV per atom on average, and a compound carries its elements' errors in proportion.", "The states at the Fermi level are averaged over about 0.1 eV.", "A label such as Ag1 counts that element's sites, in the structure's order.", "The formation energy is relative to fcc Ag, tetragonal In and grey Sn.", "Our list of phases has no other structure of this formula, so none was compared.", "r²SCAN puts grey tin, the reference for Sn, about 0.1 eV per atom too far below white tin, the metal (against the real difference in Mehl et al., arXiv:2010.07168). So a metal's formation energy can be about 0.1 eV too high for each Sn atom, as our fit to measured intermetallics also finds, with a wide scatter. That changes its energy above the hull only where elemental Sn is a competing phase."], "structure": {"cell": {"a": 6.091, "c": 8.57}, "sites": [["Ag", "2a", 0, 0, 0], ["Ag", "8f", 0.25, 0.25, 0.25], ["In", "2b", 0, 0, 0.5], ["Sn", "4c", 0, 0.5, 0]], "relaxed_in": "r²SCAN", "before_relaxation": {"source": "a calculated one from the Alexandria database", "space_group": "I4/mmm", "cell": {"a": 6.236, "c": 8.455}, "sites": [["Ag", "2a", 0, 0, 0], ["Ag", "8f", 0.25, 0.25, 0.25], ["In", "2b", 0, 0, 0.5], ["Sn", "4c", 0, 0.5, 0]]}}, "values": {"formation_energy_eV_per_atom": 0.069, "energy_above_hull_meV_per_atom": 99, "cohesive_energy_eV_per_atom": 2.84, "band_gap_eV": 0.0, "states_at_fermi_level_per_eV_per_atom": 0.31, "unenhanced_sommerfeld_coefficient_mJ_per_K2_per_mol_of_atoms": 0.72, "density_g_per_cm3": 9.31, "volume_Å3_per_atom": 19.88, "magnetic_order": "none", "formation_energy_with_spin_orbit_eV_per_atom": 0.071, "band_gap_with_spin_orbit_eV": 0.0, "states_at_fermi_level_with_spin_orbit_per_eV_per_atom": 0.31, "dimensions_of_bonding": 3, "is_polar": false, "nearest_neighbours_Å": {"Ag–Ag": 3.04, "Ag–In": 3.04, "Ag–Sn": 3.04}, "neighbours": {"Ag1": "8 Ag at 3.04 Å and 4 Sn at 3.05 Å [cuboctahedron]", "Ag2": "2 In at 3.04 Å, 6 Ag (2 at 3.04 and 4 at 3.05 Å) and 4 Sn at 3.04 Å [cuboctahedron]", "In": "8 Ag at 3.04 Å and 4 Sn at 3.05 Å [cuboctahedron]", "Sn": "10 Ag (8 at 3.04 and 2 at 3.05 Å) and 2 In at 3.05 Å [cuboctahedron]"}, "lowest_mixture_of_other_formulas": [{"formula": "Ag5In", "space_group": "C2/m", "share_of_atoms": 0.75, "formation_energy_eV_per_atom": -0.04, "structure_is_from": "Alexandria"}, {"formula": "Sn", "share_of_atoms": 0.25}], "energy_above_that_mixture_meV_per_atom": 99}, "notes_on_the_results": {"notes": ["No lower state came from starting with parallel spins."]}, "run_times": {"relaxation_and_ground_state": ["The learned potential PET-MAD, first guess at the structure, which DFT may not use (8 atoms): 10 s on 4 vCPUs (AMD EPYC).", "r²SCAN single point, 5 runs (8 atoms): from 7 s (75 k-points, spin-polarised) to 12 s (8×8×8 k-mesh) on 4 vCPUs (AMD EPYC), summing to 47 s.", "r²SCAN relaxation (8 atoms, 6×6×6 k-mesh, 8 steps): 21 s on 4 vCPUs (AMD EPYC).", "r²SCAN relaxation (8 atoms, 8×8×8 k-mesh, 7 steps): 13 s on 16 vCPUs (AMD EPYC).", "r²SCAN single point with band energies (8 atoms, 7×7×7 k-mesh, bands at 145 k-points): 24 s on 4 vCPUs (AMD EPYC).", "r²SCAN single point with density of states (8 atoms, 5×5×5 k-mesh, 10×10×10 k-mesh for the density of states): 16 s on 4 vCPUs (AMD EPYC).", "r²SCAN+SOC single point with density of states (8 atoms, 5×5×5 k-mesh, 10×10×10 k-mesh for the density of states): 18 s on 16 vCPUs (AMD EPYC).", "Together these used 16 vCPU-minutes."]}}